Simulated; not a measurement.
{"formula": "Y0.35Sc0.65VO4", "space_group": "I4_1/a", "property": "random alloy", "of": {"alloy": "Y1-xScxVO4", "x": 0.65}, "method": {"name": "r²SCAN on a special quasirandom cell of 120 atoms, at 0 K and without the entropy of mixing; the gap is HSE06's without spin–orbit coupling, self-consistent on one k-point, plus what a dense mesh adds in the end members, and with degenerate band edges averaged", "program": "The DFT code, and icet 4.0 for the arrangement", "known_error": "In our tests on 35 oxides of early transition metals to which it gave over 4 eV, HSE06's gap was always wider than the measured one, mostly an edge of absorption, by 1.0 eV on average; in 15 alloys, mostly of tetrahedral semiconductors, its bowing was 0.2 eV off on average."}, "notes": ["A point with no name holds a band edge of an end member, and in the alloy may lie on a valley's slope.", "In our tests two codes' mixing energies differed by up to 1.3 meV per atom, which here would be 0.03 eV in the interaction parameter.", "The distances are means over each shared site's 8 nearest atoms.", "The formation energy is relative to hcp Sc (ferromagnetic in r²SCAN, unlike the real metal; the moments lower that metal by about 40 meV per Sc atom), hcp Y (ferromagnetic in r²SCAN, unlike the real metal; the moments lower that metal by about 40 meV per Y atom), bcc V and O₂ molecules.", "Coordinates of k are in the reciprocal axes of the conventional cell."], "caution": "Some of these results are doubtful; see the notes after them.", "values": {"band_gap_eV": 4.14, "band_gap_with_spin_orbit_eV": 4.14, "gap_type": null, "valence_top_at": "Γ", "conduction_bottom_at": "near k = (0.55, 0.38, 0)", "least_direct_gap_eV": 4.14, "gaps_to_the_conduction_edge_at_other_points_eV": {"near k = (0.01, 0.27, 1)": 4.33}, "bowing_at_this_x_eV": 0.3, "end_members_gaps_in_this_structure_eV": {"YVO4": 4.4, "ScVO4": 3.98}, "mixing_energy_meV_per_atom": 8.2, "interaction_parameter_eV_per_shared_site": 0.216, "formation_energy_eV_per_atom": -3.161, "density_g_per_cm3": 4.45, "volume_Å3_per_atom": 10.89, "volume_above_vegards_law_percent": 0.1, "mean_nearest_neighbour_distances_Å": {"Y–O": 2.34, "Sc–O": 2.25}}, "structure": {"origin_choice": 2, "cell": {"a": 4.911, "c": 10.841}, "sites": [[{"Y": 0.35, "Sc": 0.65}, "4a", 0, 0.25, 0.125], ["V", "4b", 0, 0.25, 0.625], ["O", "16f", 0.1558, 0.0082, 0.2936]], "relaxed_in": "r²SCAN", "starting_structure": "one between the relaxed YVO4 and ScVO4, both begun in the structure of YVO4, which is a calculated one from the Materials Project"}, "ground_state": {"method": "r²SCAN", "program": "dft", "energy_above_hull_meV_per_atom": 32}, "notes_on_the_results": {"notes": ["The direct and indirect gaps are too close to tell which is the smaller.", "The bowing is of the gap from Γ to near k = (0.55, 0.38, 0), which is 4.50 eV in YVO4 and 4.06 in ScVO4.", "Among measured and predicted phases the hull is of ScVO4 (I4_1/amd) and YVO4 (I4_1/amd), and lies 24 meV per atom below the end members in this structure, from which the mixing energy is taken.", "The structure is the supercell's average, in YVO4's symmetry, and the atoms lie up to 0.13 Å from its sites. A learned potential took the relaxation's first steps, and DFT finished it."]}, "run_times": {"this_property": ["r²SCAN single point, 2 runs (12 atoms): 14 s (75 k-points, spin-polarised) and 16 s (256 k-points) on 4 vCPUs.", "r²SCAN relaxation (12 atoms, 75 k-points, 6 steps): 10 s on 4 vCPUs (AMD EPYC).", "r²SCAN single point with band energies, 2 runs (12 atoms, 75 k-points): 7 s (bands at 3 k-points) and 11 s (bands at 80 k-points) on 4 vCPUs (Intel Xeon 6975P-C).", "The learned potential PET-OMat, first guess at the structure, which DFT may not use (12 atoms): 9 s on 4 vCPUs (AMD EPYC).", "r²SCAN single point, 4 runs (12 atoms): from 4 s (75 k-points, spin-polarised) to 5 s (288 k-points) on 4 vCPUs (AMD EPYC), summing to 17 s.", "r²SCAN relaxation (12 atoms, 75 k-points, 6 steps): 6 s on 4 vCPUs (AMD EPYC).", "r²SCAN relaxation (120 atoms, 2×2×2 k-mesh, 4 steps): 60 s on 16 vCPUs (AMD EPYC).", "r²SCAN single point with band energies, 4 runs (12 atoms): from 3 s (75 k-points, bands at 3 k-points) to 6 s (75 k-points, bands at 80 k-points) on 4 vCPUs (AMD EPYC), summing to 15 s.", "r²SCAN single point with band energies (120 atoms, 1 k-point, bands at 9 k-points): 53 s on 16 vCPUs (AMD EPYC).", "The learned potential PET-MAD, relaxations of the shaken end members, with the choice of their supercell (120 atoms): 67 s on 4 vCPUs (AMD EPYC).", "HSE06 single point with band energies, 4 runs (12 atoms, bands at 3 k-points): from 11 s (32 k-points) to 16 s (10 k-points) on 16 vCPUs (AMD EPYC), summing to 54 s.", "icet and the learned potential PET-MAD, search for a special quasirandom structure, and its relaxation to start DFT from (120 atoms): 73 s on 4 vCPUs (AMD EPYC).", "r²SCAN+SOC single point with band energies, 2 runs (12 atoms, 10 k-points, bands at 3 k-points): 5 s each on 4 vCPUs (AMD EPYC).", "HSE06 single point with unfolded bands (120 atoms, 1 k-point, bands at 3 k-points): 29 min on 16 vCPUs (AMD EPYC).", "Together these used 8.7 vCPU-hours.", "Its runs, timed or not, include those on its pure end members."]}}